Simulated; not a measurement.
{"formula": "YPd3", "space_group": "I4/mmm", "property": "electric field gradients and quadrupole couplings", "method": {"name": "r²SCAN", "program": "our DFT code", "known_error": "In our tests on 74 crystals, 83 quadrupole couplings of various elements lay typically 10% from the measured ones, and within 25% four times in five, though small ones can be far off."}, "notes": ["The gradients are for atoms at rest. Vzz is the tensor's principal value of largest size. A coupling is the size of eQVzz/h, for the isotope's tabulated quadrupole moment Q (Stone, IAEA, INDC(NDS)-0833, 2021). A site's number counts its element's sites in the structure's order."], "caution": "Some of these results are doubtful; see the notes after them.", "structure": {"cell": {"a": 4.126, "c": 16.221}, "sites": [["Y", "4e", 0, 0, 0.1253], ["Pd", "4c", 0, 0.5, 0], ["Pd", "4d", 0, 0.5, 0.25], ["Pd", "4e", 0, 0, 0.3755]], "relaxed_in": "r²SCAN", "starting_structure": "a calculated one from the Alexandria database"}, "values": {"sites": {"Y": {"Vzz_1e21_V_per_m2": null}, "Pd1": {"Vzz_1e21_V_per_m2": -10.7, "asymmetry": 0.08, "Vzz_axis": "at right angles to c", "isotope": "105Pd", "quadrupole_coupling_size_MHz": 171, "highest_NQR_line_MHz": 51.3}, "Pd2": {"Vzz_1e21_V_per_m2": 9.04, "asymmetry": 0.0, "Vzz_axis": "along c", "isotope": "105Pd", "quadrupole_coupling_size_MHz": 144, "highest_NQR_line_MHz": 43.3}, "Pd3": {"Vzz_1e21_V_per_m2": -10.6, "asymmetry": 0.0, "Vzz_axis": "along c", "isotope": "105Pd", "quadrupole_coupling_size_MHz": 169, "highest_NQR_line_MHz": 50.8}}}, "ground_state": {"method": "r²SCAN", "program": "our DFT code", "energy_above_hull_meV_per_atom": 44, "magnetic_order": "none"}, "notes_on_the_results": {"notes": ["In 10²¹ V/m², Vzz comes out as −0.35 (asymmetry 0.00) at Y. That isn't given as a value, since it changes much with the k-points.", "By Löwdin's projections, Pd1's d orbitals hold 9.39 electrons, and dxy + dx²−y² − (dxz + dyz)/2 − dz² is −0.01, with z along the axis of Vzz; Pd2's d orbitals hold 9.38 electrons, and dxy + dx²−y² − (dxz + dyz)/2 − dz² is +0.04, with z along the axis of Vzz; Pd3's d orbitals hold 9.38 electrons, and dxy + dx²−y² − (dxz + dyz)/2 − dz² is −0.02, with z along the axis of Vzz. These counts move charge from anions to cations, so they compare only between sites with like neighbours, and to about 0.03 electron. A positive imbalance makes Vzz more positive, but uneven p orbitals, which aren't counted, often outweigh it.", "The gradient at Pd1, Pd2 and Pd3 is what is left of large parts that cancel. In our repeats of gradients over 0.3 × 10²¹ V/m² that passed our other checks, our DFT code's and VASP's sizes differed by over a quarter at 3 of 36 sites of Pd and 12 of 55 of Pt.", "The remaining notes are on the crystal's structure and ground state.", "The crystal lies 44 meV per atom above another structure of this formula, a measured one (COD 1522384) in space group Pm-3m."]}, "run_times": {"this_property": ["Our DFT code, r²SCAN single point with electric field gradients (8 atoms, 3,087 k-points): 28 s on 16 vCPUs (Intel Xeon).", "Our DFT code, r²SCAN single point with electric field gradients (8 atoms, 1,600 k-points): 42 s on 4 vCPUs (Intel Xeon).", "Our DFT code, r²SCAN single point (8 atoms, 675 k-points): 34 s on 4 vCPUs (Intel Xeon).", "Together these used 13 vCPU-minutes."]}}